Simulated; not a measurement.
{"formula": "Na4CeTb3S8", "space_group": "R-3m", "property": "band gap", "method": {"name": "HSE06, without phonons or spin–orbit coupling", "program": "our DFT code", "known_error": "We have no test on such magnets, and in our tests on 44 magnetic insulators of 3d metals HSE06 missed the measured gap by 0.7 eV on average."}, "notes": ["Whether the gap is direct is left open, since the calculated cell is nearly 4 copies of a smaller one, whose bands it folds together.", "Real 4f levels can lie within the gap, and absorb light below it.", "The remaining notes are on the crystal's structure and ground state.", "Tb is calculated as trivalent, with its 4f electrons held in the core, so their moment and levels are left out. Its PAW file is pslibrary's, regenerated with an added f projector that was set by agreement with VASP.", "r²SCAN leaves the 4f electron of trivalent Ce at the Fermi level, which can make an insulator a metal. A partly filled 4f shell has several states in r²SCAN, and a calculation can end in one that is up to 0.1 eV per atom above the lowest.", "r²SCAN can choose the wrong magnetic order, or give one to a crystal that really has none."], "caution": "The crystal's structure or ground state is in some doubt; see the notes after the results.", "values": {"band_gap_eV": 2.77, "gap_type": null, "least_direct_gap_eV": null}, "structure": {"cell": {"a": 8.071, "c": 19.87}, "sites": [["Na", "3a", 0, 0, 0], ["Na", "9e", 0.5, 0, 0], ["Ce", "3b", 0, 0, 0.5], ["Tb", "9d", 0.5, 0, 0.5], ["S", "6c", 0, 0, 0.2427], ["S", "18h", 0.1627, 0.8373, 0.0896]], "relaxed_in": "r²SCAN", "starting_structure": "a calculated one from the Alexandria database"}, "ground_state": {"method": "r²SCAN", "program": "our DFT code", "energy_above_hull_meV_per_atom": 4, "band_gap_eV": 0.68, "magnetic_order_without_the_4f_moments_of_Tb": "ferromagnetic", "kind_of_order_is_decided_in_this_method": false}, "notes_on_the_results": {"notes": ["The remaining notes are on the crystal's structure and ground state.", "The magnetic order is undecided, since the lowest states are too close to rank with confidence. The spins lie 8.1 Å or more apart and hardly couple, so they would be paramagnetic at all but the lowest temperatures."]}, "run_times": {"this_property": ["Our DFT code, HSE06 single point with band energies (16 atoms, 3×3×3 k-mesh, bands at 4 k-points, spin-polarised): 2.3 min on 16 vCPUs (AMD EPYC)."]}}